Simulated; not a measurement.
{"formula": "MgGeO3", "space_group": "C2/c", "property": "relaxed structure and formation energy", "method": {"name": "r²SCAN", "program": "dft", "known_error": "On oxides and halides in our tests, it missed measured formation enthalpies by 0.07 eV per atom and volumes by 1% on average. Its competing phases and elements may have used one too. Put on one zero, their energies agreed within 0.13 meV per atom in nine of ten, but about one magnetic run in fifty ended in another state."}, "notes": ["A learned potential took the relaxation's first steps, and DFT finished it. No distortion of lower symmetry was looked for, except any that an order of spins or orbitals brings, so the crystal may be unstable against one.", "The hull is built from a list of measured and predicted phases of these elements, in the same method. Most of those were relaxed by a learned potential and then loosely by DFT, which in a few left the potential's cell as it was.", "A label such as Mg1 counts that element's sites, in the structure's order.", "The formation energy is relative to hcp Mg, diamond Ge and O₂ molecules.", "The gap in r²SCAN is typically 20 to 30% too narrow, by our tests."], "values": {"formation_energy_eV_per_atom": -2.351, "energy_above_hull_meV_per_atom": 0, "cohesive_energy_eV_per_atom": 5.17, "band_gap_eV": 3.45, "gap_is_direct": false, "least_direct_gap_eV": 3.59, "density_g_per_cm3": 4.43, "volume_Å3_per_atom": 10.87, "magnetic_order": "none", "dimensions_of_bonding": 3, "is_polar": false, "nearest_neighbours_Å": {"Ge–O": 1.71, "Mg–O": 2.02}, "neighbours": {"Mg1": "6 O (2 at 2.04, 2 at 2.07 and 2 at 2.13 Å) [MgO₆ octahedron, angles 80 to 96°]", "Mg2": "6 O (2 at 2.02, 2 at 2.11 and 2 at 2.20 Å) [MgO₆ octahedron, angles 81 to 99°]", "Ge": "4 O (1 at 1.71, 1 at 1.74 and 2 at 1.81 Å) [GeO₄ tetrahedron, angles 105 to 119°]", "O1": "1 Ge at 1.74 Å and 3 Mg (1 at 2.07, 1 at 2.11 and 1 at 2.13 Å)", "O2": "1 Ge at 1.71 Å and 2 Mg at 2.02 and 2.04 Å", "O3": "2 Ge at 1.81 Å (117° apart) and 1 Mg at 2.20 Å"}, "shortest_distances_of_other_pairs_Å": {"Mg–Mg": 3.03, "Ge–Ge": 3.09, "Mg–Ge": 3.3}, "lowest_mixture_of_other_formulas": [{"formula": "Mg2GeO4", "space_group": "Fd-3m", "share_of_atoms": 0.7, "formation_energy_eV_per_atom": -2.568, "structure_is_from": "the Materials Project"}, {"formula": "GeO2", "space_group": "P4_2/mnm", "share_of_atoms": 0.3, "formation_energy_eV_per_atom": -1.818, "structure_is_from": "the Materials Project"}], "energy_above_that_mixture_meV_per_atom": -8}, "measured": ["Measured at 293 K: a = 9.605 Å, b = 8.940 Å, c = 5.160 Å and β = 100.90° (Yamanaka et al., American Mineralogist 70, 365, 1985; COD 9000963). The relaxed volume is the same. In the measured cell, the relaxed fractional coordinates put every atom within 0.02 Å of its measured place.", "Measured on MgGeO3 (ilmenite, R-3): density 4.97 g/cm³.", "Measured on MgGeO3 (phase not stated): formation enthalpy -1208.3 kJ/mol (298 K).", "Measured on MgGeO3 (Pbca): optical gap 5.68 eV (polycrystal, 295 K, diffuse reflectance).", "Measured: volume 10.88 Å³/atom (293 K, diffraction)."], "structure": {"cell": {"a": 9.604, "b": 8.931, "c": 5.163, "beta": 100.84}, "sites": [["Mg", "4e", 0, 0.0926, 0.25], ["Mg", "4e", 0, 0.7305, 0.25], ["Ge", "8f", 0.1997, 0.4052, 0.29], ["O", "8f", 0.116, 0.0904, 0.6309], ["O", "8f", 0.1172, 0.2566, 0.1182], ["O", "8f", 0.1389, 0.4302, 0.5981]], "relaxed_in": "r²SCAN", "before_relaxation": {"source": "a measured one from the Crystallography Open Database", "space_group": "C2/c", "cell": {"a": 9.605, "b": 8.94, "c": 5.16, "beta": 100.9}, "sites": [["Mg", "4e", 0, 0.0929, 0.25], ["Mg", "4e", 0, 0.73, 0.25], ["Ge", "8f", 0.1998, 0.4055, 0.2892], ["O", "8f", 0.116, 0.0909, 0.6325], ["O", "8f", 0.1174, 0.2565, 0.1186], ["O", "8f", 0.1399, 0.4312, 0.5966]]}}, "notes_on_the_results": {"notes": ["Through its 6 O, Mg1 shares edges with 5 Mg, and corners with 6 Ge. Through its 6 O, Mg2 shares edges with 3 Mg, and corners with 8 Ge. Through its 4 O, Ge shares corners with 7 Mg and 2 Ge (Ge–O–Ge 117°).", "Another structure of this formula, one from the Materials Project in space group Pbca, lies 6 meV per atom above the crystal.", "The relaxed crystal is itself among the listed phases, one from the Materials Project, and the Materials Project or the COD lists a sample in its space group.", "No moments survive from a start with parallel spins.", "The band gap is indirect, from the zone-boundary point k = (1, 0, 0) to Γ. The least direct gap lies at Γ. Here k is in the reciprocal axes of the conventional cell."]}, "run_times": {"relaxation_and_ground_state": ["r²SCAN single point (20 atoms, 48 k-points, spin-polarised): 16 s on 4 vCPUs (AMD EPYC).", "r²SCAN single point (20 atoms, 196 k-points): 7 s on 16 vCPUs (AMD EPYC).", "r²SCAN relaxation (20 atoms, 48 k-points, 5 steps): 7 s on 16 vCPUs (AMD EPYC).", "r²SCAN single point with band energies (20 atoms, 48 k-points, bands at 79 k-points): 8 s on 16 vCPUs (AMD EPYC).", "r²SCAN single point with band energies (20 atoms, 48 k-points, bands at 10 k-points): 6 s on 4 vCPUs (AMD EPYC).", "Together these used 7.3 vCPU-minutes."]}}